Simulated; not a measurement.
{"formula": "C14H30N8O4Pt", "space_group": "P-1", "property": "effective masses", "method": {"name": "r²SCAN+rVV10 without spin–orbit coupling or phonons, as the bare bands' conductivity masses, averaged over each edge's carriers at 300 K", "program": "The DFT code and BoltzTraP2 26.3.1"}, "notes": ["A carrier's mass is the harmonic mean over directions.", "The distance to the next band is the least at one k-point, among the states within 0.1 eV of the edge.", "A density-of-states mass gives the effective density of states at 300 K, and can lie under the conductivity mass where a band isn't parabolic.", "Spin–orbit coupling on its heavy atoms can change the masses markedly.", "Values are capped at 50 mₑ. A heavier mass is only rough, and the interpolation's noise can make it far too light.", "Coordinates of k are in the reciprocal axes of the conventional cell.", "The remaining notes are on the crystal's structure and ground state.", "In a crystal of molecules, the gap in r²SCAN+rVV10 was typically 35 to 45% narrower than by G₀W₀ in our tests."], "caution": "Some of these results are doubtful; see the notes after them.", "values": {"electron_mass_mₑ": 1.6, "electron_masses_by_direction_mₑ": {"at 5° from [1−1−1]": 0.63, "at 24° from the normal to the bc plane": 5.2, "at 17° from [01−1]": 24}, "electron_density_of_states_mass_mₑ": 3.3, "effective_density_of_conduction_states_at_300_K_per_cm3": 1.5e+20, "conduction_bottom_at": "zone-boundary point k = (0, 0, 0.5)", "distance_to_the_next_conduction_band_eV": 0.51, "hole_mass_mₑ": 18, "hole_masses_by_direction_mₑ": {"at 10° from [011]": 6.8, "at 6° from [110]": "over 50", "at 12° from [1−11]": "over 50"}, "hole_density_of_states_mass_mₑ": 14, "effective_density_of_valence_states_at_300_K_per_cm3": 1.4e+21, "valence_top_at": "zone-boundary point k = (0.5, −0.5, 0.5)", "distance_to_the_next_valence_band_eV": 0.85}, "structure": {"cell": {"a": 6.872, "b": 7.337, "c": 9.814, "alpha": 109.59, "beta": 99.74, "gamma": 97.18}, "sites": [["Pt", "1a", 0, 0, 0], ["C", "2i", 0.1528, 0.4079, 0.6973], ["C", "2i", 0.157, 0.742, 0.74], ["C", "2i", 0.2356, 0.7232, 0.6103], ["C", "2i", 0.2609, 0.1925, 0.4836], ["C", "2i", 0.2679, 0.5447, 0.5304], ["C", "2i", 0.3707, 0.3094, 0.1022], ["C", "2i", 0.3765, 0.8044, 0.1827], ["O", "2i", 0.1117, 0.2559, 0.7284], ["O", "2i", 0.2965, 0.7525, 0.2917], ["N", "2i", 0.1188, 0.9124, 0.8204], ["N", "2i", 0.1184, 0.582, 0.7784], ["N", "2i", 0.1539, 0.2777, 0.0371], ["N", "2i", 0.2325, 0.3868, 0.5728], ["H", "2i", 0.0851, 0.3756, 0.1058], ["H", "2i", 0.147, 1.0172, 0.7762], ["H", "2i", 0.1353, 0.2987, 0.9377], ["H", "2i", 0.1272, 0.0822, 0.4639], ["H", "2i", 0.1536, 0.7587, 0.2762], ["H", "2i", 0.2641, 0.8462, 0.5743], ["H", "2i", 0.2831, 0.1958, 0.3773], ["H", "2i", 0.2971, 0.7083, 0.0694], ["H", "2i", 0.3206, 0.5193, 0.4289], ["H", "2i", 0.3698, 0.9569, 0.193], ["H", "2i", 0.3921, 0.1538, 0.539], ["H", "2i", 0.3919, 0.3137, 0.2158], ["H", "2i", 0.4333, 0.1876, 0.0388], ["H", "2i", 0.4512, 0.4478, 0.1031], ["H", "2i", 0.4658, 0.2101, 0.8009]], "relaxed_in": "r²SCAN+rVV10", "starting_structure": "a measured one from the Crystallography Open Database"}, "ground_state": {"method": "r²SCAN+rVV10", "program": "dft", "energy_above_hull_meV_per_atom": 138, "magnetic_order": "none"}, "notes_on_the_results": {"notes": ["Holes, whose edge lies at the zone-boundary point k = (0.5, −0.5, 0.5): 6.75 mₑ at 10° from [011], 87 at 6° from [110] and 130 at 12° from [1−11], with a harmonic mean of 17.9. Their density-of-states mass, with all bands and valleys, is 14.3 mₑ. At the edge's own wavevector, the next band lies 0.93 eV lower. Among the states within 0.1 eV of the edge, that vertical distance falls to about 0.85 eV.", "The remaining notes are on the crystal's structure and ground state.", "Its volume ends 6% smaller than in the measured structure from which it began. The calculation leaves out thermal and zero-point expansion."], "on_the_method": {"known_error": "We have no test on crystals of molecules or on bands as narrow as its holes', whose masses depend strongly on the functional, and whose real carriers often hop as small polarons."}}, "run_times": {"this_property": ["r²SCAN+rVV10 single point with band energies, 5 runs (57 atoms, 30 k-points): from 29 s (bands at 71 k-points) to 74 s (bands at 320 k-points) on 16 vCPUs (Intel Xeon), summing to 4.9 min.", "BoltzTraP2, band interpolation and Boltzmann transport (57 atoms, 3 bands, 604 irreducible k-points): 7 s on 4 vCPUs (AMD EPYC).", "Together these used 79 vCPU-minutes."]}}